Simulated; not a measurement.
{"material": "amorphous In₅₉Sn₄₁ oxide", "family": "amorphous oxide semiconductors", "design": {"base": "Sn", "second": "In", "second_percent": 59, "third": null, "third_percent": 0, "fourth": null, "fourth_percent": 0}, "nominal_atomic_percent": {"In": 21.81, "O": 63.03, "Sn": 15.16}, "method": "One cell of this glass, which learned potentials quenched from the melt and DFT then relaxed. One cell's values scatter about the glass's. Springs kept the hot anions from pairing. So fast a quench leaves more disorder than a real glass has, and the composition may really crystallise or unmix. VASP then calculated the cells in r²SCAN+rVV10 at one k-point, without spin. A cell counts as relaxed if no force is over 0.15 eV/Å. A learned potential proposes how the ions follow a strain or a field, and directions in which it slides are pinned. That can leave one cell's modulus a fifth too high. The moduli are Voigt's averages, an upper bound. Neighbours are counted within 1.32 times the cation's usual distance to its three nearest anions, and their means are over the cations. The mean bond length averages each kind of bond's median. The formation energy is from the elements' crystals and molecules, whose runs had their own cutoff and k-meshes, with no correction. The electrons' responses are plain r²SCAN's. ε∞ is from our DFT code, by perturbation theory on a 3×3×3 mesh, with the cells as VASP had relaxed them. The ions' part of κ is VASP's, with Born charges from a finite field at one k-point. The spectrum is VASP's, of independent electrons on a 3×3×3 mesh, with the empty bands raised by HSE06's shift. Tauc's line is fitted where α is 30,000 to 200,000 per cm, and no gap is given where it ends well below the cells' lowest transitions. The index is at 633 nm, from our DFT code's ε∞, with that spectrum's dispersion.", "check_against_measurements": {"summary": "Against measurements on dense films and bulk glasses of oxides and oxynitrides, this method's mean error, and its root-mean-square error in a change, were: density 1% low and 5% (45 cases); Young's modulus 18% low and 21% (29 cases); index 1% high and 3% (34 cases); dielectric constant κ 3% low and 37% (76 cases); Tauc gap 13% low and 23% (31 cases, and 1 with no value). Over amorphous materials of all sorts, they were 1% high and 2% for 50 bond lengths, and 1% high and 13% for 53 coordination numbers. No formation energy or thermal conductivity was compared. Those cases had ε∞ from VASP's finite field at one k-point, so the index and κ with our DFT code's ε∞ haven't been compared with measurements.", "properties": {"density": {"bar": "met", "least_change_taken_as_resolved": "12%"}, "Young's modulus": {"bar": "missed, with an error in a change of 21% (23% among films), against a bar of 11% and 64% for predicting no change", "least_change_taken_as_resolved": "26%"}, "refractive index": {"bar": "missed, with an error in a change of 4.1% among films, against a bar of 3.5% and 19% for predicting no change", "least_change_taken_as_resolved": "7%"}, "dielectric constant κ": {"bar": "missed, with an error in a change of 37% (45% among films), against a bar of 15% and 90% for predicting no change", "least_change_taken_as_resolved": "57%"}, "mean bond length": {"bar": "missed, with an error in a change of 2.7% among films, against a bar of 2% and 22% for predicting no change", "least_change_taken_as_resolved": "4%"}, "mean coordination number": {"bar": "missed, with an error in a change of 13% (15% among films), against a bar of 10% and 69% for predicting no change", "least_change_taken_as_resolved": "17%"}}}, "atoms_in_the_cell": {"In": 22, "O": 63, "Sn": 15}, "density_g_per_cm3": 6.683, "youngs_modulus_gpa": 103.501, "mean_coordination": 5.703, "mean_bond_length_angstrom": 2.122, "formation_energy_ev_per_atom": -1.757, "static_dielectric_constant": 17.474, "refractive_index": 2.173, "bulk_modulus_gpa": 96.146, "shear_modulus_gpa": 39.187, "electronic_dielectric_constant": 4.421, "hse06_gap_between_levels_at_gamma_ev": 2.038, "failures": [], "structure_from_the_learned_potential": {"cubic_cell_side_angstrom": 10.982, "positions_angstrom": {"In": [[5.643, 0.647, 0.637], [3.513, 10.707, 3.846], [1.448, 2.396, 5.829], [6.018, 6.566, 6.935], [9.172, 8.032, 7.138], [4.139, 2.972, 3.687], [0.205, 8.381, 9.665], [8.482, 2.264, 0.464], [2.964, 10.241, 9.663], [10.246, 4.931, 6.99], [4.97, 7.321, 2.118], [5.486, 3.866, 0.637], [7.614, 2.993, 7.87], [6.975, 4.68, 4.469], [0.562, 10.831, 1.382], [9.456, 10.158, 4.182], [6.682, 1.031, 3.499], [5.936, 8.691, 9.862], [1.777, 6.425, 1.608], [3.387, 8.44, 7.042], [10.547, 5.225, 10.242], [9.627, 6.739, 4.015]], "O": [[9.662, 4.057, 1.018], [8.864, 6.434, 10.84], [8.737, 4.879, 3.35], [6.531, 8.258, 0.84], [4.824, 8.89, 3.536], [0.445, 6.984, 3.157], [3.924, 8.242, 9.119], [6.157, 5.448, 2.158], [1.512, 0.861, 7.408], [4.766, 0.84, 2.623], [6.745, 2.244, 1.591], [8.472, 7.368, 2.422], [10.018, 9.78, 7.951], [10.599, 2.692, 7.22], [5.711, 2.194, 7.403], [10.52, 6.797, 8.353], [2.897, 3.29, 7.304], [10.033, 9.646, 2.255], [1.266, 4.385, 1.613], [3.039, 7.093, 3.084], [1.519, 1.774, 1.592], [2.506, 9.725, 5.544], [3.814, 3.481, 1.703], [3.979, 6.104, 7.652], [10.943, 8.734, 5.277], [1.674, 9.16, 8.142], [5.163, 2.187, 10.267], [9.304, 9.093, 10.474], [7.68, 10.9, 0.347], [2.86, 1.64, 4.562], [2.348, 7.093, 5.827], [4.162, 4.718, 4.829], [8.632, 1.133, 3.996], [8.438, 3.736, 5.99], [10.583, 0.633, 9.983], [7.41, 9.892, 3.13], [6.976, 10.15, 8.66], [1.404, 9.637, 10.886], [10.875, 2.877, 4.318], [4.233, 0.169, 8.095], [5.774, 10.869, 5.218], [8.215, 9.043, 5.527], [3.612, 4.248, 10.035], [5.419, 8.589, 6.574], [1.045, 4.581, 5.953], [9.126, 4.501, 8.763], [3.65, 6.609, 0.639], [6.108, 2.87, 4.307], [9.945, 1.409, 1.657], [7.479, 7.444, 8.266], [1.813, 9.863, 2.954], [6.545, 4.811, 7.927], [0.789, 3.544, 9.949], [9.208, 6.346, 5.926], [8.222, 1.791, 9.47], [6.51, 6.679, 4.926], [7.33, 4.322, 10.891], [4.624, 10.068, 10.882], [10.725, 0.432, 5.419], [5.78, 6.478, 9.985], [8.073, 1.051, 6.898], [2.489, 1.584, 9.828], [1.045, 6.63, 10.643]], "Sn": [[2.353, 3.144, 0.343], [8.125, 5.536, 1.53], [8.277, 9.147, 1.35], [3.82, 6.249, 9.703], [1.72, 8.191, 4.185], [6.391, 8.885, 4.722], [8.784, 10.792, 9.429], [0.579, 1.886, 8.861], [10.926, 2.997, 2.344], [9.378, 1.998, 5.574], [6.124, 0.228, 7.152], [2.895, 5.167, 6.221], [7.581, 5.751, 9.404], [4.07, 2.238, 8.567], [0.693, 10.139, 6.653]]}}, "structure_relaxed_by_dft": {"cubic_cell_side_angstrom": 10.971, "positions_angstrom": {"In": [[5.639, 0.656, 0.636], [3.506, 10.697, 3.842], [1.444, 2.396, 5.823], [6.001, 6.575, 6.931], [9.177, 8.026, 7.123], [4.134, 2.968, 3.678], [0.214, 8.361, 9.664], [8.477, 2.26, 0.462], [2.955, 10.23, 9.667], [10.219, 4.917, 6.976], [4.973, 7.312, 2.143], [5.463, 3.889, 0.613], [7.602, 2.989, 7.863], [6.955, 4.68, 4.464], [0.554, 10.82, 1.374], [9.455, 10.144, 4.169], [6.677, 1.04, 3.483], [5.926, 8.684, 9.861], [1.794, 6.423, 1.606], [3.386, 8.456, 7.043], [10.549, 5.228, 10.225], [9.62, 6.705, 4.004]], "O": [[9.656, 4.054, 1.012], [8.863, 6.432, 10.825], [8.724, 4.853, 3.34], [6.522, 8.233, 0.843], [4.816, 8.9, 3.528], [0.444, 6.97, 3.142], [3.911, 8.241, 9.118], [6.147, 5.437, 2.162], [1.521, 0.86, 7.407], [4.75, 0.848, 2.616], [6.737, 2.262, 1.587], [8.469, 7.348, 2.413], [9.999, 9.792, 7.934], [10.589, 2.687, 7.22], [5.706, 2.182, 7.401], [10.52, 6.782, 8.342], [2.885, 3.29, 7.306], [10.026, 9.626, 2.246], [1.259, 4.392, 1.606], [3.043, 7.081, 3.11], [1.514, 1.773, 1.592], [2.502, 9.726, 5.546], [3.808, 3.478, 1.7], [3.963, 6.092, 7.655], [10.924, 8.717, 5.29], [1.658, 9.146, 8.145], [5.16, 2.188, 10.247], [9.302, 9.075, 10.46], [7.677, 10.886, 0.341], [2.854, 1.639, 4.56], [2.343, 7.094, 5.834], [4.165, 4.709, 4.84], [8.621, 1.125, 4.0], [8.428, 3.725, 5.983], [10.583, 0.623, 9.992], [7.4, 9.882, 3.118], [6.967, 10.137, 8.656], [1.409, 9.601, 10.896], [10.864, 2.877, 4.316], [4.227, 0.151, 8.077], [5.766, 10.865, 5.204], [8.205, 9.056, 5.533], [3.601, 4.254, 10.034], [5.417, 8.6, 6.573], [1.036, 4.592, 5.944], [9.118, 4.494, 8.756], [3.676, 6.597, 0.66], [6.099, 2.866, 4.314], [9.931, 1.406, 1.668], [7.485, 7.44, 8.246], [1.794, 9.854, 2.961], [6.547, 4.812, 7.891], [0.791, 3.54, 9.933], [9.182, 6.335, 5.917], [8.24, 1.79, 9.451], [6.484, 6.691, 4.905], [7.316, 4.322, 10.864], [4.621, 10.067, 10.871], [10.727, 0.436, 5.411], [5.76, 6.467, 9.943], [8.068, 1.031, 6.894], [2.487, 1.571, 9.829], [1.115, 6.602, 10.589]], "Sn": [[2.347, 3.142, 0.344], [8.11, 5.523, 1.519], [8.27, 9.127, 1.344], [3.783, 6.257, 9.704], [1.714, 8.18, 4.186], [6.387, 8.883, 4.714], [8.779, 10.775, 9.416], [0.577, 1.878, 8.857], [10.911, 2.998, 2.344], [9.365, 1.986, 5.576], [6.121, 0.214, 7.139], [2.889, 5.171, 6.218], [7.576, 5.751, 9.382], [4.059, 2.218, 8.55], [0.695, 10.133, 6.651]]}}, "run_times": ["r²SCAN response to a field in our DFT code, 4 runs (100 to 103 atoms): 28 to 44 s each on one H100."]}